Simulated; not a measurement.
{"formula": "ZnGeAs2", "space_group": "I-42d", "property": "relaxed structure and ground state", "method": {"name": "r²SCAN", "program": "dft", "in_general": "The crystal is relaxed with density functional theory in a plane-wave PAW code, using r²SCAN, a meta-GGA functional, with spin. DFT starts from a learned potential's guess (PET-MAD or PET-OMat) where that lies near the starting structure, and from the starting structure too where the guess goes far. A few collinear magnetic orders are tried wherever a moment survives, and the relaxation keeps the starting symmetry unless such an order lowers it. All this is at 0 K, for perfectly ordered crystals, without zero-point energy, spin–orbit coupling, a Hubbard U or long-range dispersion forces."}, "values": {"volume_Å3_per_atom": 22.53, "density_g_per_cm3": 5.3, "formation_energy_eV_per_atom": -0.229, "cohesive_energy_eV_per_atom": 3.0, "band_gap_eV": 0.6, "least_direct_gap_eV": 0.6, "magnetic_order": "none"}, "structure": {"cell": {"a": 5.672, "c": 11.203}, "sites": [["Zn", "4a", 0, 0, 0], ["Ge", "4b", 0, 0, 0.5], ["As", "8d", 0.2509, 0.25, 0.125]], "relaxed_in": "r²SCAN", "starting_structure": "a measured one from the Crystallography Open Database", "before_relaxation": {"space_group": "I-42d", "cell": {"a": 5.67, "c": 11.15}, "sites": [["Zn", "4a", 0, 0, 0], ["Ge", "4b", 0, 0, 0.5], ["As", "8d", 0.264, 0.25, 0.125]]}}, "measured": ["Measured at an unlisted temperature: a = 5.670 Å and c = 11.150 Å (Pfister, Acta Crystallographica 11, 221, 1958; COD 2310650). The relaxed volume is 0.6% larger. In the measured cell, the relaxed fractional coordinates put every atom within 0.08 Å of its measured place."], "notes_on_the_results": {"notes": ["Relaxed ZnGeAs₂: space group I-42d, 8 atoms in the primitive cell, 22.53 Å³ per atom, 5.30 g/cm³", "Neighbours: Zn has 4 As at 2.45 Å [ZnAs₄ tetrahedron]. Ge has 4 As at 2.44 Å [GeAs₄ tetrahedron]. As has 2 Ge at 2.44 Å and 2 Zn at 2.45 Å. The shortest Zn–Zn distance is 3.99 Å, Zn–Ge 3.99 Å and Ge–Ge 3.99 Å.", "Formation energy: −0.229 eV per atom, from hcp Zn (space group P6_3/mmc), Ge (space group Fd-3m) and black As (space group Cmce, not its usual form).", "Magnetism: no moments survive from a start with parallel spins.", "Band gap (r²SCAN): 0.60 eV, direct, at Γ."]}, "run_times": {"this_calculation": ["r²SCAN single point, 3 runs (8 atoms): from 26 s (200 k-points) to 38 s (75 k-points, spin-polarised) on 4 vCPUs (Intel Xeon), summing to 94 s.", "r²SCAN relaxation (8 atoms, 5×5×5 k-mesh, 3 steps): 27 s on 4 vCPUs (Intel Xeon).", "r²SCAN single point with band energies, 2 runs (8 atoms, 147 k-points): 28 s (bands at 13 k-points) and 69 s (bands at 70 k-points) on 4 vCPUs (Intel Xeon).", "Together these used 15 vCPU-minutes."]}}